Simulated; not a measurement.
{"series": "Ru(CH3CH)*, on the clean faces of conductors", "what_changes": "the face", "about": "These values are gathered from the members' own records, and the series may have further members that aren't given here. A pair of members is compared in the methods that have both. The methods disagree on it if two put it in opposite orders, each by more than any stated margin, and it's otherwise too close to tell if one is within that margin. Signs are counted likewise. A percentage is null where the mean size is within the margin. Agreement between methods doesn't show that they're right.", "quantities": [{"quantity": "the energy of Ru(solid) + 2 CH4(g) → Ru(CH3CH)* + 2 H2(g), in eV", "methods_and_checks": ["Plane-wave PAW DFT. rev-vdW-DF2 made the structures and vibrations, from starts that learned potentials proposed, and r²SCAN+rVV10, optB88-vdW and RPBE are single points on those structures. optB88-vdW is close kin to rev-vdW-DF2, so their agreement shows little, and RPBE has no dispersion, so it binds large fragments too weakly. A star marks what is adsorbed. Each fragment is alone in its cell on a clean face, where a film that grows is crowded and rough. Energies are electronic, with no zero-point energy unless they say so. Against 9 binding energies of H, O and small molecules on Ru, Rh and Ir, derived from measurements, the mean absolute error was 0.33 eV (29% of the mean size) in rev-vdW-DF2, 0.49 (43%) in r²SCAN+rVV10, 0.33 (29%) in optB88-vdW and 0.29 (25%) in RPBE. In rev-vdW-DF2, all of them were too strong. RPBE's error is mostly that of NH₃ and two alkanes, which it binds too weakly or not at all. In rev-vdW-DF2, 7 differences between them of over 0.2 eV (0.61 on average) were 25% off, and 100% had the right sign. So rev-vdW-DF2 missed our pass mark (0.2 eV and 25%, with differences under 50% off and 85% right in sign). Trends between faces are barely tested. No measured case had a halogen, a precursor or a large ligand, or was on Mo or a compound. In all 26 whole reactions that were checked against tabulated enthalpies (of metal halides, carbonyls and RuO₄), all four methods put the way from the gaseous precursor to the film too far uphill, by a mean 1.6 to 1.9 eV a molecule (47% to 57% of the mean size). Their spread doesn't show this error, and how it's shared among the steps is unknown."], "members": [{"member": "Ru(0001)", "rev-vdW-DF2": 2.44, "r²SCAN+rVV10": 2.49, "optB88-vdW": 2.38, "RPBE": 3.08}, {"member": "Ru(10-11)", "rev-vdW-DF2": 1.79, "r²SCAN+rVV10": 1.82, "optB88-vdW": 1.82, "RPBE": 2.43}, {"member": "Ru(10-15)", "rev-vdW-DF2": 1.17, "r²SCAN+rVV10": 1.17, "optB88-vdW": 1.23, "RPBE": 1.79}], "agreement": {"margin": 0.05, "all methods but RPBE": {"on_each_member's_sign": {"agree": 3, "disagree": 0}, "on_each_pair's_order": {"agree": 3, "disagree": 0}}, "all methods": {"on_each_member's_sign": {"agree": 3, "disagree": 0}, "on_each_pair's_order": {"agree": 3, "disagree": 0}}, "r²SCAN+rVV10 against rev-vdW-DF2": {"on_each_member's_sign": {"agree": 3, "disagree": 0}, "on_each_pair's_order": {"agree": 3, "disagree": 0}, "mean_difference": 0.0267, "mean_absolute_difference_as_percent_of_the_mean_size": 1.5, "mean_absolute_difference_in_changes_between_members_as_percent_of_their_mean_size": 3.9}, "optB88-vdW against rev-vdW-DF2": {"on_each_member's_sign": {"agree": 3, "disagree": 0}, "on_each_pair's_order": {"agree": 3, "disagree": 0}, "mean_difference": 0.01, "mean_absolute_difference_as_percent_of_the_mean_size": 2.8, "mean_absolute_difference_in_changes_between_members_as_percent_of_their_mean_size": 9.4}, "RPBE against rev-vdW-DF2": {"on_each_member's_sign": {"agree": 3, "disagree": 0}, "on_each_pair's_order": {"agree": 3, "disagree": 0}, "mean_difference": 0.633, "mean_absolute_difference_as_percent_of_the_mean_size": 35.2, "mean_absolute_difference_in_changes_between_members_as_percent_of_their_mean_size": 1.6}}}]}